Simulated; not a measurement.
{"formula": "PbTe", "space_group": "Fm-3m", "property": "band gap's change with temperature", "method": {"name": "the non-adiabatic theory of Allen, Heine and Cardona, with r²SCAN's electrons and harmonic phonons from displaced atoms in a supercell, and a learned potential's thermal expansion", "program": "VASP 6.6.1, with our DFT code for the Born charges, the electronic permittivity and the expansion's effect on the gap; UPET 0.3.1 for the learned potentials; phonopy 4.13.0 to test the phonons; and our own scripts for the force constants, the longest polar waves, Fröhlich's estimate and the expansion", "known_error": "In our tests on tetrahedral group IV, III–V and II–VI semiconductors, 12 slopes near 300 K were typically 12% off measurement, mostly too gentle, and 15 zero-point shifts 40% off (most against the values in Miglio et al., arXiv:2011.12765), mostly too large in size, but other crystals may err far more: in LiH the method missed nearly all of the gap's measured fall from 0 to 300 K."}, "notes": ["The thermal expansion is by the quasi-harmonic approximation to first order, in the learned potential PET-OMAD, on a structure that the potential relaxed and DFT didn't. Its strains are put on the cell that is given, and DFT gives their effect on the gap.", "Such potentials' expansions are typically 10 to 20% off measurement, and sometimes far more.", "The phonons were calculated in one supercell, of 54 atoms and with one wave vector for its electrons, and interpolated to a mesh of 24×24×24, with a correction for longer polar waves.", "With Te and Pb, spin–orbit coupling can change an edge and its shift.", "Each shift, and each change of the cell, is from the static crystal, whose atoms are at rest. A band edge's shift is positive upward in energy. The edges' wave vectors are the ground state's, and a real or warm crystal may order its valleys otherwise. Excitons, spin–orbit coupling and the phonons' anharmonicity are left out.", "The vibrations are calculated without rVV10, in the cell that was relaxed with it.", "The real gap of some compounds of divalent Pb widens with warming. If this is such a crystal, even the slope's sign may be wrong. After our tests, and with our DFT code, this method gave PbTe +0.03 meV/K in all and −0.08 at a fixed lattice, against a measured +0.3 to +0.5 (quoted in arXiv:1809.02643).", "Fröhlich's binding, αħω, is what the field of the polar phonons alone would give a carrier at its band edge, and is only for comparison. Its mass is the square of the mean of √m over directions and over the edge's bands, a polar phonon's energy from the edge.", "The remaining notes are on the crystal's structure and ground state.", "The ground state's two gaps alone don't show whether spin–orbit coupling has inverted the bands.", "Without spin–orbit coupling, the gap in r²SCAN+rVV10 of a compound of Pb, Bi or Po can be far wider than the real one, as it is in PbTe and Bi₂Te₃.", "With spin–orbit coupling a gap in r²SCAN+rVV10 is usually too narrow, unless the bands are inverted, so it needn't be nearer the real one than the gap without."], "caution": "Some of these results are doubtful; see the notes after them.", "values": {"slope_at_300_K_meV_per_K": null, "zero_point_shift_meV": null, "shift_at_300_K_meV": null}, "structure": {"cell": {"a": 6.492}, "sites": [["Pb", "4a", 0, 0, 0], ["Te", "4b", 0.5, 0.5, 0.5]], "relaxed_in": "r²SCAN+rVV10", "starting_structure": "a measured one from the Crystallography Open Database"}, "measured": ["The measured band gap is 0.19 eV, at 4 K, taken here to be of the form with space group Fm-3m (quoted by Romero et al., arXiv:0808.3152, 2008).", "A measured gap includes the effects of vibrations and of spin–orbit coupling, which usually narrow it, and an optical one is lower again by the exciton's binding. Where the gap is indirect, a value that isn't said to be direct or indirect may be the lowest direct gap."], "ground_state": {"method": "r²SCAN+rVV10", "program": "our DFT code", "energy_above_hull_meV_per_atom": 0, "band_gap_eV": 1.02, "band_gap_with_spin_orbit_eV": 0.09, "magnetic_order": "none"}, "notes_on_the_results": {"notes": ["No value is given.", "In r²SCAN a phonon branch is imaginary or nearly so between the wave vectors that were calculated.", "Either the crystal is close to a distortion or the interpolation fails, and harmonic averages can't be trusted.", "The run's numbers follow all the same, and may be far off.", "At a fixed lattice, zero-point motion moves the valence edge (at L) by +7 meV and the conduction edge (at L) by −13, and so the gap by −20.", "At 300 K these are −20, −57 and −36 meV.", "For comparison, the long-range field of polar phonons alone would bind a hole by 6 meV (α = 0.43, with ⟨√m⟩² = 0.13 electron masses), and an electron by 7 meV (α = 0.47, with ⟨√m⟩² = 0.16 electron masses).", "That is Fröhlich's αħω, with ε∞ = 23.5, ε₀ = 268.0 and a mean polar phonon of 15 meV.", "The phonons' mean energy is 8 meV.", "The atoms' root mean square displacements along one axis at 0 and 300 K are, in pm: Te 4.3 and 12.7; Pb 4.4 and 16.4.", "The expansion changes the volume by +0.30% at 0 K and +1.72% at 300 K.", "That would move the gap by +6 meV at 0 K and +36 meV at 300 K, with a slope of +0.109 meV/K.", "A second learned potential, PET-MAD, gives its own expansion, likewise of a structure that it relaxed, which moves the gap by +7 meV at 0 K and +50 meV at 300 K, with a slope of +0.148 meV/K.", "In all, the gap lies −13 meV from the static crystal's at 0 K, and −1 meV at 300 K.", "Near 300 K it changes by +0.038 meV/K: −0.071 by vibrations and +0.109 by expansion.", "With the static gap of 1.02 eV in r²SCAN+rVV10, that leaves 1.02 eV at 300 K.", "None of these shifts is settled.", "Halving that mesh moves the shifts at 0 and 300 K by 12 and 8 meV, and the slope by 0.02 meV/K.", "Some phonons come out imaginary or next to zero from the interpolation, and the imaginary ones are left out.", "In VASP's runs for the vibrations, the gap between the wave vectors of the ground state's edges is 1.05 eV before any shift."]}, "run_times": {"this_property": ["Our DFT code, r²SCAN single point (2 atoms, 7×7×7 k-mesh): 1 s on 4 vCPUs (Intel Xeon).", "Our DFT code, r²SCAN DFPT permittivity and Born charges with their ground state (2 atoms, 7×7×7 k-mesh, 12×12×12 k-mesh for the field's response in a reduced basis): 47 s on 4 vCPUs (Intel Xeon).", "The learned potential PET-OMAD, relaxation, and quasi-harmonic phonons in supercells (2-atom unit cell): 38 s on 4 vCPUs (AMD EPYC).", "Our DFT code, r²SCAN+rVV10 single point, 7 runs (2 atoms, 8×8×8 k-mesh): 2 to 7 s each on 4 vCPUs, summing to 36 s.", "Our DFT code, r²SCAN+rVV10 single point with band energies, 7 runs (2 atoms, 5×5×5 k-mesh, bands at 32 k-points): 2 to 7 s each on 4 vCPUs, summing to 28 s.", "The learned potential PET-MAD, relaxation, and quasi-harmonic phonons in supercells (2-atom unit cell): 42 s on 4 vCPUs (AMD EPYC)."]}}